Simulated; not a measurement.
{"formula": "CmFeAsO", "space_group": "P4/nmm", "property": "band gap", "method": {"name": "HSE06, without phonons or spin–orbit coupling, but for the values that name the coupling", "program": "dft", "known_error": "We have no test on such magnets, and in our tests on four magnetic dioxides of actinides HSE06 missed the measured gap by 0.3 eV on average."}, "notes": ["Whether the gap is direct is judged in the zone of the magnetic cell, which is twice as large as the crystal's primitive cell and folds its bands.", "HSE06 can hold up moments and open a false gap in a compound that is really a metal, as many with one d electron or a mixed valence are.", "That is with the moments along c, and is only an estimate, since a magnet's band edges may be other states in the two methods.", "The remaining notes are on the crystal's structure and ground state.", "Nearly all the compounds of Cm from which the hull is built are copies of like elements' compounds, so a missing competing phase is likelier than usual.", "In square sheets of Fe in tetrahedra, r²SCAN gives moments that are too large, and often a gap. Real crystals with such sheets are mostly metals, with smaller moments or, as in FeSe and LiFeAs, no magnetic order.", "r²SCAN can choose the wrong magnetic order, or give one to a crystal that really has none."], "caution": "The crystal's structure or ground state is in some doubt; see the notes after the results.", "structure": {"origin_choice": 2, "cell": {"a": 3.958, "c": 8.677}, "sites": [["Cm", "2c", 0.25, 0.25, 0.362], ["Fe", "2a", 0.75, 0.25, 0], ["As", "2c", 0.25, 0.25, 0.8366], ["O", "2b", 0.75, 0.25, 0.5]], "relaxed_in": "r²SCAN", "starting_structure": "a guess, made by putting other elements into another crystal's structure, with its cell estimated from like compounds, by learned potentials and a fit to DFT's volumes"}, "values": {"band_gap_eV": 1.06, "gap_type": "indirect", "least_direct_gap_eV": 1.09, "band_gap_with_spin_orbit_eV": 1.05}, "ground_state": {"method": "r²SCAN", "program": "dft", "energy_above_hull_meV_per_atom": 0, "band_gap_eV": 0.34, "band_gap_with_spin_orbit_eV": 0.33, "magnetic_order": "antiferromagnetic"}, "notes_on_the_results": {"notes": ["The gap with spin–orbit coupling is HSE06's, less the 0.01 eV that the coupling takes from the gap in r²SCAN on this structure.", "The coupling changes the ground state's gap by at most a third, and on average narrows its direct gaps by under a third of the least one, so the bands are taken not to be inverted by it.", "The remaining notes are on the crystal's structure and ground state.", "In its magnetic order, a distortion strains the crystal by up to 1.1%, which is averaged out in the structure that is given."]}, "run_times": {"this_property": ["HSE06 single point with band energies (16 atoms, 24 k-points, bands at 4 k-points, spin-polarised): 3.1 min on 16 vCPUs (AMD EPYC)."]}}